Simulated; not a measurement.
{"formula": "FeNi12As3", "space_group": "P4/mmm", "property": "orbital make-up of the electronic states", "method": {"name": "r²SCAN, with Löwdin's projections of the states", "program": "our DFT code", "known_error": "In our tests on 61 crystals, our DFT code and VASP agreed within 0.05 eV on a centre and 1 point on a share nine times in ten, but another choice of orbitals often changes a share by 10 to 60% of itself, and typically moves a centre by 0.1 eV, or by 0.3 for an early metal's d and 0.7 for a metal's p."}, "notes": ["Our DFT code projects the states on free atoms' orbitals, made orthogonal by Löwdin's method, and our own script averages over energy, so counts and shares are approximate.", "A shell's centre is the mean energy of the middle 80% of its filled states, over all its element's atoms, and its marks are the means around their 10% and 90% points. Its count includes its share of the bonds, so a formally empty shell has one too.", "Energies are from the Fermi level, and states are counted down to −12 eV, or −17 for As 4s and As 4p. A shell may have gaps between its marks, so its centre is a mean and needn't be a level. Weight in a distant band can pull a mark far out, and the centre too.", "Densities of states are of both spins, and are converged to about 5%, except beside narrow peaks and in dips. Those at the Fermi level are averaged over about 0.1 eV, so beside a steep edge they take in its tail.", "The rest of the states lies in shells that aren't named, such as most elements' outer s, or in no orbital, as between the atoms. Most metals' empty p shells aren't projected on, so their neighbours' counts and shares take in part of that weight.", "The remaining notes are on the crystal's structure and ground state.", "r²SCAN puts the magnetic metals Cr, Fe and Co too low in energy beside many of their compounds, so one that has been made can seem unstable, most of all where that element is among its competing phases.", "r²SCAN can give a metal moments that are too large, or that the real one lacks, and can choose the wrong order."], "caution": "The crystal's structure or ground state is in some doubt; see the notes after the results.", "values": {"filled_shells": {"Fe 3d": {"electrons_per_atom": 6.5, "centre_eV": -3.94, "lower_mark_eV": -5.5, "upper_mark_eV": -1.6}, "Ni 3d": {"electrons_per_atom": 8.8, "centre_eV": -2.26, "lower_mark_eV": -4.3, "upper_mark_eV": -0.9}, "As 4s": {"electrons_per_atom": 1.7, "centre_eV": -12.7, "lower_mark_eV": -14.1, "upper_mark_eV": -5.3}, "As 4p": {"electrons_per_atom": 3.8, "centre_eV": -5.78, "lower_mark_eV": -7.9, "upper_mark_eV": -2.4}}, "states_at_the_fermi_level_per_eV_per_atom": 0.82, "mean_states_per_eV_per_atom_in_ranges_from_the_fermi_level": {"−1.5 to 0 eV": 1.45, "−0.3 to 0 eV": 0.83, "0 to 0.3 eV": 0.8, "0 to 1.5 eV": 0.64}, "shares_at_the_fermi_level_percent": {"Ni 3d": 84, "As 4p": 9, "Fe 3d": 1, "As 4s": 1, "the rest": 5}, "states_at_the_fermi_level_per_eV_per_atom_of_its_element": {"Fe 3d": 0.18, "Ni 3d": 0.92, "As 4s": 0.052, "As 4p": 0.38}}, "structure": {"cell": {"a": 3.544, "c": 14.23}, "sites": [["Fe", "1a", 0, 0, 0], ["Ni", "1c", 0.5, 0.5, 0], ["Ni", "1d", 0.5, 0.5, 0.5], ["Ni", "2h", 0.5, 0.5, 0.2497], ["Ni", "4i", 0, 0.5, 0.122], ["Ni", "4i", 0, 0.5, 0.3744], ["As", "1b", 0, 0, 0.5], ["As", "2g", 0, 0, 0.2478]], "relaxed_in": "r²SCAN", "starting_structure": "a calculated one from the Alexandria database"}, "ground_state": {"method": "r²SCAN", "program": "our DFT code", "energy_above_hull_meV_per_atom": 59, "magnetic_order": "ferromagnetic", "kind_of_order_is_decided_in_this_method": false}, "notes_on_the_results": {"notes": ["Within 1.5 eV of the Fermi level the density of states, per eV and atom and averaged over about 0.1 eV, is highest (2.87) at the lower end of that range. Within 1.5 eV of the Fermi level it is lowest (0.32) at the upper end of that range.", "The remaining notes are on the crystal's structure and ground state.", "The magnetic order is undecided, since the lowest states are too close to rank with confidence."]}, "run_times": {"this_property": ["Our DFT code, r²SCAN single point with density of states (16 atoms, 300 k-points, 1,805-point k-mesh for the density of states, spin-polarised): 96 s on 16 vCPUs (AMD EPYC)."]}}